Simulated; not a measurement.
{"formula": "Cu3VSe4", "space_group": "P-43m", "property": "point defect", "of": {"defect": "interstitial Cu"}, "method": {"name": "DD-RSH-CAM supercell at one k-point, with the atoms held where r²SCAN left them after a search in PBEsol, and corrected for its size", "program": "VASP 6.6.1, with our DFT code for the band gap and the permittivities, and pydefect 0.10.1 for the correction", "known_error": "This sort of defect wasn't checked systematically, but donors' levels deeper than 0.1 eV were 0.4 eV from measured ones on average, and anion vacancies' 0.2 eV."}, "notes": ["Charges from +3 to −1 were calculated, in a supercell of 48 atoms whose images lie 9.7 Å apart. There, at one mean-value k-point, away from Γ, VASP relaxed ten defect structures with PBEsol, and then, with r²SCAN, the best at each charge that the defect held. A relaxation stops, often at its first step in the second functional, once it is predicted to gain under 4 meV more in the first or 8 meV in the second, and that gain is counted. One that runs out of steps may have up to 50 meV left. The size correction (after Kumagai and Oba) uses a static permittivity of 8.1.", "Only its likeliest places were calculated, so a lower one may have been missed.", "The remaining notes are on the crystal's structure and ground state.", "r²SCAN puts Cu's and Ag's filled d levels too high, so such a compound's gap is typically 0.6 to 1.1 eV too narrow, and can close."], "caution": "Some of these results are doubtful; see the notes after them.", "values": {"stable_charges": null, "transition_levels": null}, "structure": {"cell": {"a": 5.582}, "sites": [["Cu", "3c", 0, 0.5, 0.5], ["V", "1b", 0.5, 0.5, 0.5], ["Se", "4e", 0.2573, 0.2573, 0.2573]], "relaxed_in": "r²SCAN", "starting_structure": "a calculated one from the Materials Project"}, "ground_state": {"method": "r²SCAN", "program": "our DFT code", "energy_above_hull_meV_per_atom": 0, "magnetic_order": "none"}, "notes_on_the_results": {"notes": ["VASP then ran DD-RSH-CAM on three of the defect's structures and on the perfect cell, with the atoms held. Those are the states that were stable in r²SCAN or might become so, with any other spin that lay lowest in PBEsol but that neither of the two could hold, and the hybrid hasn't tested any other charge. The valence-band top is the perfect cell's highest level, moved by r²SCAN's step from its k-point to the true top, and the gap of 2.1 eV is DD-RSH-CAM's by our DFT code. DD-RSH-CAM's share of exact exchange falls from 100% at short range to 13% at long range, which is the inverse of the crystal's electronic permittivity, and is half way between at 0.4 Å. Where a band edge is made of d levels whose shell isn't full, DD-RSH-CAM's gap can be far too wide: by 1 to 3 eV in the monoxides from MnO to NiO (Liu et al., 2020, J. Phys.: Condens. Matter 32, 015502). In our tests it is 0.7 eV too wide in TiO₂, whose shell is empty, and in LiCoO₂, whose cobalt has no moment, it is 6.5 eV where HSE06 gives 4.2. In our tests DD-RSH-CAM gives Cu₂O its measured gap, but makes those of CuCl, CuBr and CuI 0.5 to 0.8 eV too wide.", "Its levels in DD-RSH-CAM aren't settled, since at a charge of −1 a carrier has a wide orbital, which in so small a cell gains up to 0.2 eV too much by exchange with itself.", "Counting from the valence-band top, the study from r²SCAN's energies, in HSE06's gap of 1.7 eV, has (+1/0) at 1.09 eV; (0/−1) at 1.36 eV. That puts (+1/0) 0.64 eV and (0/−1) 0.37 eV below HSE06's conduction-band bottom.", "These further numbers aren't settled. By DD-RSH-CAM's own states, at +1, 0 and −1, (+1/0) lies 0.29 eV above the valence-band top, and (0/−1) lies 0.46 eV above the valence-band top. The energy of so spread a hole depends on the cell. At its one k-point, the perfect crystal's highest filled level lies 0.09 eV below the valence-band top, and the hole gains up to 0.23 eV by exchange with itself."]}, "run_times": {"this_property": ["Our DFT code, r²SCAN DFPT permittivity and Born charges with their ground state (8 atoms, 128 k-points, further k-points of its own for the field's response): 27 s on 4 vCPUs (AMD EPYC).", "Our DFT code, RPA@r²SCAN dielectric matrix at one q-point with its ground state (8 atoms, 4 k-points, 726 empty bands, 150 eV screening cutoff): 8 s on 16 vCPUs (AMD EPYC).", "Our DFT code, DD-RSH-CAM single point (8 atoms, 5×5×5 k-mesh): 48 s on 16 vCPUs (AMD EPYC).", "Our DFT code, DD-RSH-CAM's screened stand-in single point with band energies (8 atoms, 5×5×5 k-mesh, bands at 4 k-points): 2.2 min on 16 vCPUs (AMD EPYC).", "Our DFT code, r²SCAN single point (8 atoms, 54 k-points): 7 s on 4 vCPUs (AMD EPYC).", "Our DFT code, HSE06 single point with band energies (8 atoms, 5×5×5 k-mesh, bands at 4 k-points): 63 s on 16 vCPUs (AMD EPYC).", "Our DFT code, r²SCAN single point with band energies (8 atoms, 108 k-points, bands at 4 k-points): 13 s on 4 vCPUs (Intel Xeon).", "Our DFT code, r²SCAN DFPT Γ-point phonons, permittivity and Born charges with their ground state (8 atoms, 128 k-points, further k-points of its own for the field's response): 59 s on 4 vCPUs (AMD EPYC 9R45).", "pydefect, finite-size charge corrections, 14 runs: 2 to 4 s each on 4 vCPUs, summing to 41 s.", "Its runs, timed or not, include those on the perfect crystal, and the semilocal search for the defect's structures."]}}